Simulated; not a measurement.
{"formula": "HfNb2Al2", "space_group": "P4/mbm", "property": "Bader charges", "method": {"name": "r²SCAN, with Bader's analysis of the density", "program": "our DFT code", "known_error": "In our tests on over 100 crystals, our DFT code's and VASP's mean charges of an element differed by 0.01 e in the median, and by about 0.3 e at most, in perchlorates, where our DFT code's match a calculation with all the electrons."}, "notes": ["A Bader charge is not an oxidation state: in a salt it's usually smaller, and in an alloy it also counts how the atoms share the space.", "Our own script averages the atoms' charges, and gives any maximum of the density on a bond between two like atoms of a non-metal or metalloid to those atoms.", "Electrons between the atoms, as in an electride, count as an atom's unless the density has a maximum there.", "The values leave out spin–orbit coupling."], "caution": "Some of these results are doubtful; see the notes after them.", "values": {"mean_charges_e": {"Hf": 1.03, "Nb": -0.01, "Al": null}, "mean_basin_volumes_Å3": {"Hf": 17.1, "Nb": 19.9, "Al": 15.6}, "electrons_outside_the_atoms_per_formula_unit": null}, "structure": {"cell": {"a": 7.196, "c": 3.444}, "sites": [["Hf", "2a", 0, 0, 0], ["Nb", "4h", 0.1739, 0.6739, 0.5], ["Al", "4g", 0.3766, 0.8766, 0]], "relaxed_in": "r²SCAN", "starting_structure": "a calculated one from the Alexandria database"}, "ground_state": {"method": "r²SCAN", "program": "our DFT code", "energy_above_hull_meV_per_atom": 50, "magnetic_order": "none"}, "notes_on_the_results": {"notes": ["The density has maxima away from the nuclei, whose 0.28 electrons per formula unit belong to no atom.", "Some are so faint that a small change of the density could remove them. Al has −0.36 e with them and about −0.51 without, so its charge is not settled."]}, "run_times": {"this_property": ["Our DFT code, r²SCAN single point with Bader charges (10 atoms, 504 k-points): 35 s on 4 vCPUs (AMD EPYC)."]}}